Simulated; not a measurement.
{"formula": "LaInS3", "space_group": "P2_1/m", "property": "phonon spectrum", "method": {"name": "harmonic phonons by finite displacements in r²SCAN+rVV10", "program": "The DFT code for the forces and phonopy 4.13 for the interpolation, with our own scripts for the force constants and sums", "known_error": "In our tests of r²SCAN on insulators without moments, the highest optical frequency at Γ, without any longitudinal shift, was typically 1.3% from the measured one (91 crystals) and the entropy at 298 K 1.2% (62), with nine in ten within about 6 and 4%, but one soft polar mode was 30% too low."}, "notes": ["The force constants are from frozen waves at 8 distinct wavevectors, on a superlattice that is at least 10 Å across.", "The LO–TO splitting is from Born charges and ε∞ found by perturbation theory with r²SCAN.", "The optical frequencies at Γ are without the shift of the longitudinal modes.", "The sums over the modes are given whether or not the crystal survives to each temperature, and leave out anharmonicity and thermal expansion.", "An instability between the calculated wavevectors could be missed, as could a weak one to a uniform strain.", "The Debye temperature is that of a Debye spectrum with the same mean frequency, and can lie far from the usual one, which rests on the sound waves.", "Wavevectors q are in the reciprocal axes of the conventional cell.", "The remaining notes are on the crystal's structure and ground state.", "The gap in r²SCAN+rVV10 is typically 20 to 30% too narrow, by our tests."], "caution": "Some of these results are doubtful; see the notes after them.", "structure": {"cell": {"a": 7.173, "b": 5.104, "c": 7.367, "beta": 103.12}, "sites": [["La", "2e", 0.0613, 0.25, 0.2554], ["In", "2e", 0.4756, 0.25, 0.6904], ["S", "2e", 0.1284, 0.25, 0.6631], ["S", "2e", 0.4866, 0.25, 0.3443], ["S", "2e", 0.7936, 0.25, 0.9079]], "relaxed_in": "r²SCAN+rVV10", "starting_structure": "a calculated one from the Alexandria database"}, "values": {"has_imaginary_modes": false, "highest_frequency_cm-1": 382, "optical_frequencies_at_gamma_cm-1": [58, 63, 65, 70, 80, 84, 104, 141, 143, 148, 152, 157, 163, 174, 177, 194, 195, 199, 205, 234, 261, 290, 313, 325, 336, 336, 359], "highest_longitudinal_frequency_at_gamma_cm-1": 382, "frequencies_at_zone_boundary_cm-1": {"q = (0, 0, 1/2)": [23, 41, 54, 59, 59, 67, 78, 89, 97, 99, 120, 132, 148, 155, 156, 161, 174, 175, 190, 205, 207, 208, 262, 272, 291, 324, 324, 334, 358, 358], "q = (1/2, 0, 1/2)": [34, 44, 54, 59, 63, 64, 68, 76, 87, 97, 128, 136, 140, 148, 152, 160, 173, 190, 193, 202, 203, 208, 260, 261, 292, 320, 327, 334, 356, 359], "q = (1/2, 0, 0)": [36, 46, 50, 50, 75, 76, 79, 89, 97, 101, 113, 126, 145, 147, 154, 159, 171, 187, 188, 204, 215, 215, 242, 261, 292, 312, 332, 347, 359, 365], "q = (1/2, 1/2, 1/2)": [43, 43, 53, 53, 77, 77, 83, 83, 137, 137, 141, 141, 149, 149, 168, 168, 174, 174, 188, 188, 231, 231, 239, 239, 281, 281, 335, 335, 356, 356], "q = (1/2, 1/2, 0)": [46, 46, 71, 71, 81, 81, 103, 103, 130, 130, 139, 139, 149, 149, 159, 159, 173, 173, 192, 192, 221, 221, 250, 250, 277, 277, 334, 334, 360, 360], "q = (0, 1/2, 1/2)": [57, 57, 68, 68, 77, 77, 105, 105, 121, 121, 136, 136, 150, 150, 157, 157, 174, 174, 204, 204, 220, 220, 242, 242, 287, 287, 326, 326, 361, 361], "q = (0, 1/2, 0)": [60, 60, 63, 63, 80, 80, 103, 103, 119, 119, 132, 132, 153, 153, 160, 160, 176, 176, 203, 203, 212, 212, 251, 251, 288, 288, 327, 327, 357, 357]}, "dispersion_cm-1": {"(ζ, 0, 0)": {"ζ = 0": [0, 0, 0, 58, 63, 65, 70, 80, 84, 104, 141, 145, 148, 152, 161, 163, 174, 182, 194, 195, 205, 231, 235, 261, 290, 314, 325, 336, 359, 377], "ζ = 1/4*": [19, 29, 48, 58, 60, 70, 72, 79, 95, 101, 134, 137, 146, 150, 151, 162, 172, 186, 191, 201, 205, 226, 238, 261, 291, 313, 329, 339, 359, 372], "ζ = 1/2": [36, 46, 50, 50, 75, 76, 79, 89, 97, 101, 113, 126, 145, 147, 154, 159, 171, 187, 188, 204, 215, 215, 242, 261, 292, 312, 332, 347, 359, 365]}, "(0, ζ, 0)": {"ζ = 0": [0, 0, 0, 58, 63, 65, 70, 80, 84, 104, 141, 143, 152, 157, 163, 174, 177, 184, 195, 199, 205, 234, 236, 261, 313, 325, 336, 336, 337, 359], "ζ = 1/4*": [27, 41, 60, 67, 74, 81, 85, 94, 113, 121, 136, 137, 143, 146, 155, 158, 181, 190, 198, 199, 211, 220, 241, 261, 294, 308, 328, 332, 352, 361], "ζ = 1/2": [60, 60, 63, 63, 80, 80, 103, 103, 119, 119, 132, 132, 153, 153, 160, 160, 176, 176, 203, 203, 212, 212, 251, 251, 288, 288, 327, 327, 357, 357]}, "(0, 0, ζ)": {"ζ = 0": [0, 0, 0, 58, 63, 65, 70, 80, 84, 104, 141, 146, 148, 152, 163, 174, 177, 178, 194, 195, 205, 206, 261, 267, 290, 323, 325, 336, 359, 361], "ζ = 1/4*": [16, 27, 40, 62, 63, 66, 68, 79, 91, 106, 127, 142, 150, 150, 161, 168, 174, 176, 192, 201, 207, 207, 261, 269, 290, 323, 325, 335, 359, 359], "ζ = 1/2": [23, 41, 54, 59, 59, 67, 78, 89, 97, 99, 120, 132, 148, 155, 156, 161, 174, 175, 190, 205, 207, 208, 262, 272, 291, 324, 324, 334, 358, 358]}}, "density_of_states": {"bin_width_cm-1": 20, "percent_of_modes": [0, 2, 7, 10, 6, 5, 8, 13, 6, 7, 6, 4, 5, 1, 5, 1, 6, 4, 3]}, "mean_frequency_cm-1": 176, "mean_frequency_by_element_cm-1": {"La": 98, "In": 126, "S": 219}, "debye_temperature_of_the_mean_frequency_K": 338, "widest_gap_cm-1": 0, "zero_point_energy_meV_per_atom": 32.8, "vibrational_free_energy_meV_per_atom": {"50 K": 32, "100 K": 28, "200 K": 8, "298 K": -23, "600 K": -159, "1000 K": -399}, "vibrational_entropy_J_per_K_mol_atoms": {"50 K": 4.6, "100 K": 12.5, "200 K": 25.4, "298 K": 34.3, "600 K": 51.1, "1000 K": 63.6}, "isochoric_heat_capacity_J_per_K_mol_atoms": {"50 K": 7.7, "100 K": 15.3, "200 K": 21.3, "298 K": 23.2, "600 K": 24.5, "1000 K": 24.8}, "isochoric_specific_heat_at_298_K_J_per_g_K": 0.331, "mean_on_site_force_constant_N_per_m": {"La": 100, "In": 152, "S": 105}, "rms_displacement_along_one_axis_at_298_K_Å": null, "rms_displacement_along_one_axis_at_0_K_Å": null, "rms_displacement_by_axis_at_298_K_Å": null}, "ground_state": {"method": "r²SCAN+rVV10", "program": "dft", "energy_above_hull_meV_per_atom": 105, "magnetic_order": "none"}, "notes_on_the_results": {"notes": ["No mode is imaginary at the wavevectors that were calculated. Between them the interpolation dips to 4i cm⁻¹ in a few modes, which is probably its own error. Calculated directly at q = (1/8, 0, −1/8), where it gave 4i, the lowest mode is 9 cm⁻¹.", "The zone's boundary is listed only where a wave doubles the cell. The softest mode there has 46% of its kinetic energy on In, 28% on La and 26% on S.", "The spectrum has no gap wider than 6 cm⁻¹.", "The displacements are unsettled and may be far off, and the sums at 50 to 200 K are less sure than the rest, since they rest on the longest waves, which the interpolation makes too soft.", "The dispersion's lines are in the reciprocal axes of the conventional cell, and run from Γ up to the wave that doubles the primitive cell. A point with * is interpolated, which is least sure for the lowest branches, and can make a real mode imaginary. At ζ = 0 the longitudinal modes have their shift for that direction. Here the interpolation may well make the lowest modes too soft.", "The remaining notes are on the crystal's structure and ground state.", "Another structure of this formula, one from OQMD in space group Pnma, lies 104 meV per atom below the crystal."]}, "run_times": {"this_property": ["r²SCAN+rVV10 single point, 2 runs (10 atoms): 28 s (128 k-points) and 46 s (144 k-points) on 4 vCPUs (Intel Xeon).", "r²SCAN+rVV10 single point, 92 runs: from 7 s (10 atoms, 128 k-points) to 3.7 min (80 atoms, 18 k-points) on 16 vCPUs, summing to 52 min.", "r²SCAN DFPT permittivity and Born charges with their ground state (10 atoms, 54 k-points, further k-points of its own for the field's response): 18 s on 16 vCPUs (AMD EPYC).", "phonopy, phonon spectrum and thermal properties from given force constants (10 atoms): 3 s on 4 vCPUs (AMD EPYC).", "phonopy, phonon density of states from given force constants (10 atoms): 2 s on 4 vCPUs (AMD EPYC).", "phonopy, phonon dispersion from given force constants (10 atoms): 1 s on 4 vCPUs (AMD EPYC).", "Together these used 14 vCPU-hours."]}}